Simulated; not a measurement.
{"formula": "Rb3Hg2Cl2F5", "space_group": "I4/mmm", "property": "spin–orbit splittings at the band edges", "method": {"name": "r²SCAN with spin–orbit coupling", "program": "dft", "known_error": "In our tests on 11 semiconductors with no atom heavier than tellurium, r²SCAN's split-off energies were typically 5% under the measured ones (in Carrier and Wei, arXiv:cond-mat/0403409), while its gaps are usually too narrow, and its spin splittings have had only one test against measurement (Sakano et al., arXiv:1205.3005)."}, "notes": ["The bands, and so the gap, were made self-consistent with spin–orbit coupling, with no atom moved.", "The crystal has an inversion, which with time reversal keeps every level twofold, so no band's spins are split.", "Coordinates of k are in the reciprocal axes of the conventional cell.", "The remaining notes are on the crystal's structure and ground state.", "The gap of a halide in r²SCAN is typically 25 to 35% too narrow, by our tests."], "values": {"r²SCAN_gap_without_the_coupling_eV": 1.95, "r²SCAN_gap_with_the_coupling_eV": 1.86, "valence_top_at": "zone-boundary point k = (0.5, 0.5, 0)", "conduction_bottom_at": "Γ", "valence_spin_splitting_meV": 0, "valence_spin_splitting_coefficient_α_eV_Å": 0, "conduction_spin_splitting_meV": 0, "conduction_spin_splitting_coefficient_α_eV_Å": 0}, "structure": {"cell": {"a": 4.664, "c": 24.227}, "sites": [["Rb", "2a", 0, 0, 0], ["Rb", "4e", 0, 0, 0.1643], ["Hg", "4e", 0, 0, 0.4078], ["Cl", "4e", 0, 0, 0.3038], ["F", "2b", 0, 0, 0.5], ["F", "8g", 0, 0.5, 0.0858]], "relaxed_in": "r²SCAN", "starting_structure": "a calculated one from the Alexandria database"}, "ground_state": {"method": "r²SCAN", "program": "dft", "energy_above_hull_meV_per_atom": 1, "magnetic_order": "none"}, "notes_on_the_results": {"notes": ["Without the coupling, the valence edge at the zone-boundary point k = (0.5, 0.5, 0) has three levels within 241 meV. With it, the second pair of levels there lies 219 meV lower than the first, and the third 224 meV lower. The closest fit to one threefold level has a split-off energy of 5.4 meV. That doesn't count as a value, since the fit misses one of the levels by 12 meV.", "Without the coupling, the conduction edge isn't a threefold level that lies clear of the other bands, so it gets no split-off energy."]}, "run_times": {"this_property": ["r²SCAN+SOC single point with band energies (12 atoms, 49 k-points, with a search for the band edges over many further k-points): 12 s on 16 vCPUs (AMD EPYC)."]}}